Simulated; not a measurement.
{"material": "amorphous SiO₂/largely crystalline HfO₂ with an oxide layer of 50% Ca and 50% Sn", "family": "dipole layers between amorphous silica and largely crystalline hafnia", "design": {"dopant": "Sn", "codopant": "Ca", "share": 50}, "added_cations_1e14_per_cm2": {"Ca": 3.63, "Sn": 3.63}, "method": "Learned potentials made this structure. NEP89 quenched the two films, and PET-MAD relaxed them, and then, with every mass set to 25 u, melted the middle of the stack at 5000 K, held it at 3200 K for 4.5 ps, cooled it to 1400 K in 9 ps and then to 100 K, and relaxed it. r²SCAN at 500 eV (PAW, Γ point, dipole correction) then relaxed it for up to 12 steps, towards 0.12 eV/Å. Atoms tagged 0 stayed where the potentials put them, and those tagged 2 moved as one body. The undoped stacks' and crystalline oxides' values were calculated beforehand in the DFT code, with the same PAW files. A threshold shift is the vacuum step of a blank, which is the same stack with a layer of HfO₂, less this stack's.", "check_against_measurements": "This method missed its check: for six elements, differences between mean shifts were 0.32 V off, where 0.25 was allowed and predicting no change gives 0.44. That supports a large change's direction, and not its size. The other quantities are unchecked. No measured shift was compared for Ca. No measured shift was compared for Sn.", "limits": "There is no silicon channel, gate metal or fixed charge, and the layer was put at the interface by hand. The potentials have no explicit long-range electrostatics. PET-MAD's energies favour large dipoles more than r²SCAN's do, so it probably exaggerates differences between layers. The slab's free faces can set its gap. The melt's height is fixed by an assumed volume for each oxide, which the added thickness mostly repeats.", "note": "This is one small glass. Its step scatters from glass to glass by 0.6 to 1.2 V, depending on the layer, so only the mean of many is a prediction. A state's shares are as the DFT code divides it among the atoms, and another division would give other shares.", "zero_of_the_shifts": "The blank only adds HfO₂ to HfO₂, which should shift nothing, yet its vacuum step lies 0.26 ± 0.05 V from that of the stack with no layer, for an unknown cause. So the zero of these shifts is unsure by about that much, and those from the blank were mostly more negative than the measured ones.", "threshold_shift_of_all_cells_V": {"mean": -0.522, "standard_error": 0.074, "cells": 123, "mean_from_the_stack_with_no_layer": -0.273}, "r2SCAN": {"vacuum_step_hafnia_less_silica_eV": -0.921, "slab_gap_eV": 2.729, "highest_filled_state_shares": {"O": 0.95, "Si": 0.0, "Hf": 0.04, "Ca": 0.0, "Sn": 0.0}, "lowest_empty_state_shares": {"O": 0.58, "Si": 0.02, "Hf": 0.03, "Ca": 0.02, "Sn": 0.34}, "threshold_shift_V": -0.739, "largest_force_left_eV_per_angstrom": 0.102, "dopants": {"Ca": {"effective_coordination_number": 4.45, "oxygen_bond_angstrom": 2.349, "share_of_its_oxygens_on_Si": 0.67, "share_of_its_oxygens_on_Hf": 0.39}, "Sn": {"effective_coordination_number": 4.82, "oxygen_bond_angstrom": 2.01, "share_of_its_oxygens_on_Si": 0.33, "share_of_its_oxygens_on_Hf": 0.67}}, "Si_O_Si_bridges": 41, "oxygens_on_one_Si": 14, "O_O_bonds": 0}, "structure_from_the_learned_potentials": {"cell_angstrom": [10.5, 10.5, 29.0], "elements": "O O O O O O Si O O O O Si O Si O O O O O O Si Si O O O Si O O Si Si O O Si O O O Si Si O O O Si O Si O Si O O O O O Si Si Si O O Si Si O Si O Si O Si O O O Si O O O Si O Hf Hf O O Hf O Hf Hf O O Hf O O Hf O O O O O Hf Hf Hf O O O O O O Hf O Hf O O O Hf O Hf O Hf Hf Hf O O Hf O O O O O O Hf O O O O O O O O Hf O O O Hf Hf O O Hf Hf O O O Ca Ca Sn Sn Sn O O Ca Ca O O O O O Sn O O O O", "tags": "01110010100100101010101110010100001011001011010001100111001001001101110112221122112222222111111122212222122211122111112121111222112112212122211111111111111111111111", "positions_angstrom": [[5.513, 0.102, 5.505], [9.367, 0.878, 9.795], [0.768, 0.454, 12.976], [6.188, 7.156, 10.396], [1.048, 9.253, 6.269], [4.401, 6.578, 8.393], [4.338, 3.363, 9.569], [0.268, 1.223, 5.464], [4.891, 5.007, 14.844], [9.171, 1.807, 7.45], [7.974, 6.078, 5.336], [3.511, 3.245, 17.883], [6.774, 4.021, 6.314], [9.333, 6.546, 8.078], [7.283, 2.592, 10.593], [2.059, 8.61, 8.582], [8.318, 7.379, 11.892], [5.366, 3.629, 8.396], [9.411, 6.473, 9.689], [2.837, 3.448, 8.956], [5.119, 7.703, 9.339], [8.251, 4.642, 6.114], [4.984, 4.273, 10.812], [8.731, 4.69, 11.716], [7.506, 4.704, 14.606], [6.03, 10.327, 8.519], [4.247, 4.987, 6.351], [6.713, 0.13, 9.962], [10.263, 1.562, 8.602], [2.472, 8.438, 10.102], [8.074, 7.434, 7.523], [4.642, 2.486, 6.097], [9.298, 1.867, 5.83], [9.106, 3.44, 5.392], [8.176, 0.724, 12.123], [2.879, 0.58, 6.004], [5.803, 2.899, 11.291], [1.6, 5.914, 11.612], [4.71, 0.629, 7.978], [7.489, 8.835, 5.409], [4.271, 2.499, 16.688], [4.408, 0.924, 6.388], [2.146, 6.918, 10.491], [1.824, 0.508, 11.714], [7.22, 0.104, 7.466], [6.26, 5.696, 14.311], [5.75, 8.758, 8.282], [9.016, 5.047, 7.504], [2.831, 7.26, 6.448], [1.637, 1.761, 10.719], [1.71, 9.575, 10.962], [1.318, 0.357, 6.384], [1.547, 7.996, 7.175], [1.554, 3.198, 9.965], [2.208, 5.377, 15.976], [1.5, 4.401, 11.031], [7.268, 7.373, 6.089], [4.265, 6.544, 6.771], [6.324, 8.824, 12.628], [5.257, 3.793, 6.783], [1.049, 0.831, 7.921], [6.658, 7.449, 11.935], [5.643, 7.14, 6.129], [7.098, 10.354, 5.854], [4.707, 1.98, 10.406], [4.071, 8.597, 10.236], [0.276, 7.023, 7.457], [7.927, 1.072, 10.578], [6.136, 6.148, 12.783], [0.235, 3.05, 9.078], [8.124, 0.929, 5.192], [9.223, 6.111, 11.291], [2.042, 5.02, 20.105], [0.453, 1.912, 23.377], [0.454, 7.167, 23.376], [5.706, 3.065, 23.799], [0.705, 1.3, 15.661], [7.812, 2.317, 17.639], [9.208, 8.316, 23.8], [9.205, 9.752, 22.272], [0.219, 0.484, 19.625], [9.279, 9.812, 20.168], [2.199, 8.314, 23.802], [7.453, 7.168, 23.381], [7.453, 0.662, 21.791], [3.953, 0.662, 21.789], [2.204, 4.501, 22.279], [5.704, 8.316, 23.808], [9.204, 5.874, 23.749], [6.626, 7.173, 18.596], [5.898, 9.709, 20.14], [1.907, 3.086, 17.664], [5.226, 0.704, 16.579], [2.478, 8.867, 18.362], [7.627, 8.763, 19.382], [3.783, 7.495, 19.07], [7.457, 3.389, 21.984], [3.954, 5.914, 21.794], [0.457, 5.905, 21.796], [2.638, 7.974, 16.584], [0.455, 3.379, 21.987], [3.953, 7.165, 23.38], [5.701, 0.624, 23.746], [2.203, 9.75, 22.27], [10.418, 5.286, 15.142], [0.454, 8.629, 21.977], [2.206, 5.872, 23.75], [5.705, 4.505, 22.275], [8.519, 9.767, 14.952], [4.592, 0.79, 19.672], [3.199, 0.731, 12.54], [5.703, 9.753, 22.276], [9.208, 4.503, 22.278], [7.48, 5.585, 19.558], [9.198, 4.578, 20.133], [7.54, 4.4, 17.81], [0.748, 3.604, 16.184], [4.017, 0.41, 14.966], [2.202, 3.061, 23.807], [6.172, 1.41, 18.528], [3.954, 3.388, 21.99], [2.122, 10.059, 20.129], [6.407, 6.943, 15.332], [3.882, 5.679, 19.715], [5.775, 9.221, 16.542], [9.203, 0.622, 23.744], [3.955, 8.636, 21.991], [0.453, 0.655, 21.792], [8.93, 7.059, 16.479], [9.482, 1.509, 18.396], [7.453, 5.915, 21.796], [8.386, 9.487, 17.648], [10.027, 10.263, 16.359], [9.204, 3.064, 23.804], [5.702, 5.874, 23.748], [8.906, 7.12, 19.734], [7.454, 1.918, 23.373], [0.181, 5.9, 19.592], [7.453, 8.636, 21.99], [2.202, 0.62, 23.743], [3.953, 1.914, 23.375], [0.816, 6.905, 16.423], [0.79, 10.069, 17.951], [9.248, 3.116, 16.2], [0.155, 6.481, 12.028], [9.237, 9.424, 12.882], [8.211, 3.06, 13.081], [2.254, 1.067, 14.383], [8.69, 5.103, 16.207], [7.52, 8.462, 16.066], [3.788, 2.576, 19.347], [2.642, 5.952, 12.841], [4.659, 6.987, 16.857], [5.426, 0.277, 12.951], [10.493, 5.144, 17.655], [5.941, 2.579, 12.832], [5.706, 4.844, 20.179], [3.868, 10.43, 18.059], [7.02, 1.471, 16.066], [3.058, 4.804, 14.325], [4.013, 4.817, 17.925], [0.355, 8.715, 15.582], [2.045, 3.113, 14.43], [0.953, 7.405, 18.461]]}, "structure_after_r2SCAN": {"cell_angstrom": [10.5, 10.5, 29.0], "elements": "O O O O O O Si O O O O Si O Si O O O O O O Si Si O O O Si O O Si Si O O Si O O O Si Si O O O Si O Si O Si O O O O O Si Si Si O O Si Si O Si O Si O Si O O O Si O O O Si O Hf Hf O O Hf O Hf Hf O O Hf O O Hf O O O O O Hf Hf Hf O O O O O O Hf O Hf O O O Hf O Hf O Hf Hf Hf O O Hf O O O O O O Hf O O O O O O O O Hf O O O Hf Hf O O Hf Hf O O O Ca Ca Sn Sn Sn O O Ca Ca O O O O O Sn O O O O", "tags": "01110010100100101010101110010100001011001011010001100111001001001101110112221122112222222111111122212222122211122111112121111222112112212122211111111111111111111111", "positions_angstrom": [[5.513, 0.102, 5.505], [9.362, 0.867, 9.786], [0.829, 0.383, 13.019], [6.194, 7.131, 10.409], [1.048, 9.253, 6.269], [4.401, 6.578, 8.393], [4.341, 3.356, 9.569], [0.268, 1.223, 5.464], [4.908, 4.997, 14.851], [9.171, 1.807, 7.45], [7.974, 6.078, 5.336], [3.556, 3.056, 17.969], [6.774, 4.021, 6.314], [9.333, 6.546, 8.078], [7.279, 2.567, 10.606], [2.059, 8.61, 8.582], [8.356, 7.354, 11.875], [5.366, 3.629, 8.396], [9.429, 6.468, 9.682], [2.837, 3.448, 8.956], [5.132, 7.696, 9.345], [8.251, 4.642, 6.114], [4.984, 4.248, 10.823], [8.762, 4.674, 11.712], [7.527, 4.574, 14.645], [6.03, 10.327, 8.519], [4.247, 4.987, 6.351], [6.715, 0.113, 9.964], [10.263, 1.562, 8.602], [2.487, 8.401, 10.104], [8.074, 7.434, 7.523], [4.642, 2.486, 6.097], [9.298, 1.867, 5.83], [9.106, 3.44, 5.392], [8.191, 0.697, 12.126], [2.879, 0.58, 6.004], [5.793, 2.868, 11.298], [1.645, 5.867, 11.649], [4.71, 0.629, 7.978], [7.489, 8.835, 5.409], [4.271, 2.308, 16.739], [4.408, 0.924, 6.388], [2.206, 6.874, 10.525], [1.872, 0.457, 11.747], [7.22, 0.104, 7.466], [6.319, 5.616, 14.339], [5.75, 8.758, 8.282], [9.016, 5.047, 7.504], [2.831, 7.26, 6.448], [1.68, 1.72, 10.755], [1.734, 9.532, 10.98], [1.318, 0.357, 6.384], [1.547, 7.996, 7.175], [1.583, 3.157, 9.998], [2.261, 5.179, 16.055], [1.548, 4.351, 11.075], [7.268, 7.373, 6.089], [4.265, 6.544, 6.771], [6.383, 8.774, 12.644], [5.257, 3.793, 6.783], [1.049, 0.831, 7.921], [6.7, 7.396, 11.947], [5.643, 7.14, 6.129], [7.098, 10.354, 5.854], [4.702, 1.965, 10.391], [4.083, 8.586, 10.233], [0.276, 7.023, 7.457], [7.929, 1.05, 10.581], [6.225, 6.088, 12.809], [0.25, 3.021, 9.126], [8.124, 0.929, 5.192], [9.26, 6.09, 11.279], [2.176, 4.859, 20.198], [0.592, 1.771, 23.468], [0.593, 7.026, 23.466], [5.845, 2.924, 23.89], [0.824, 1.138, 15.742], [7.862, 2.14, 17.717], [9.346, 8.176, 23.891], [9.343, 9.611, 22.362], [0.347, 0.365, 19.705], [9.428, 9.673, 20.255], [2.337, 8.174, 23.892], [7.592, 7.028, 23.471], [7.592, 0.522, 21.882], [4.092, 0.522, 21.88], [2.342, 4.36, 22.37], [5.843, 8.176, 23.899], [9.343, 5.734, 23.84], [6.749, 7.019, 18.706], [6.025, 9.557, 20.224], [1.944, 2.918, 17.771], [5.28, 0.532, 16.646], [2.564, 8.678, 18.438], [7.769, 8.596, 19.511], [3.887, 7.315, 19.136], [7.596, 3.248, 22.075], [4.092, 5.773, 21.884], [0.596, 5.765, 21.887], [2.725, 7.776, 16.67], [0.594, 3.239, 22.077], [4.092, 7.024, 23.471], [5.84, 0.484, 23.836], [2.341, 9.609, 22.361], [10.469, 5.109, 15.196], [0.592, 8.489, 22.068], [2.345, 5.732, 23.841], [5.844, 4.365, 22.365], [8.63, 9.622, 15.042], [4.639, 0.569, 19.749], [3.253, 0.665, 12.567], [5.842, 9.612, 22.367], [9.346, 4.362, 22.369], [7.609, 5.425, 19.64], [9.327, 4.407, 20.217], [7.63, 4.241, 17.885], [0.808, 3.428, 16.272], [4.09, 0.238, 14.996], [2.34, 2.921, 23.898], [6.218, 1.252, 18.593], [4.093, 3.247, 22.08], [2.284, 9.937, 20.201], [6.517, 6.838, 15.371], [4.015, 5.511, 19.801], [5.874, 9.066, 16.592], [9.341, 0.481, 23.835], [4.093, 8.496, 22.082], [0.592, 0.515, 21.883], [8.996, 6.87, 16.564], [9.554, 1.289, 18.42], [7.591, 5.774, 21.887], [8.485, 9.302, 17.757], [10.124, 10.128, 16.478], [9.343, 2.924, 23.895], [5.841, 5.734, 23.839], [9.044, 6.953, 19.841], [7.593, 1.778, 23.464], [0.311, 5.711, 19.677], [7.592, 8.496, 22.08], [2.341, 0.479, 23.833], [4.091, 1.774, 23.466], [0.876, 6.73, 16.521], [0.886, 9.899, 18.063], [9.301, 2.948, 16.259], [0.191, 6.45, 12.012], [9.23, 9.393, 12.922], [8.241, 3.03, 13.055], [2.34, 0.939, 14.43], [8.743, 4.928, 16.251], [7.633, 8.318, 16.162], [3.837, 2.351, 19.414], [2.632, 5.88, 12.926], [4.762, 6.827, 16.924], [5.473, 0.213, 12.997], [10.581, 4.976, 17.727], [5.94, 2.536, 12.836], [5.84, 4.682, 20.265], [3.96, 10.216, 18.108], [7.072, 1.318, 16.142], [3.081, 4.684, 14.37], [4.089, 4.615, 18.023], [0.434, 8.56, 15.732], [2.118, 2.97, 14.469], [1.036, 7.235, 18.55]]}, "run_times": ["melt and quench of 2 cells with the learned potential PET-MAD, 64 runs (164 atoms): 2,916 to 5,098 s each on 4 vCPUs (AMD EPYC, Intel Xeon).", "r²SCAN relaxation, 128 runs (164 atoms): 119 to 1,020 s each on 16 vCPUs (AMD EPYC, Intel Xeon).", "HSE06 single point, 2 runs (164 atoms): 821 to 843 s each on 16 vCPUs (Intel Xeon)."]}